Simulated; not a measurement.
{"formula": "CdGa4As4Se", "space_group": "R3m", "property": "point defect", "of": {"defect": "O on As's site", "site": ["As", "3a", 0, 0, 0.0513]}, "method": {"name": "r²SCAN supercell at one k-point, searched from several starting structures in PBEsol, corrected for its size, and set against HSE06's band edges", "program": "VASP 6.6.1, with our DFT code for the band edges and the permittivity, and pydefect 0.10.1 for the correction"}, "notes": ["O₂ is taken as no richer than at 1000 K and 1 bar, and all else is at 0 K.", "Only the nearest neighbours are listed, so longer bonds may be left out."], "caution": "Some of these results are doubtful; see the notes after them.", "structure": {"cell": {"a": 4.042, "c": 50.452}, "sites": [["Cd", "3a", 0, 0, 0], ["Ga", "3a", 0, 0, 0.1964], ["Ga", "3a", 0, 0, 0.4004], ["Ga", "3a", 0, 0, 0.5941], ["Ga", "3a", 0, 0, 0.7984], ["As", "3a", 0, 0, 0.0513], ["As", "3a", 0, 0, 0.2453], ["As", "3a", 0, 0, 0.4493], ["As", "3a", 0, 0, 0.8473], ["Se", "3a", 0, 0, 0.6422]], "relaxed_in": "r²SCAN", "starting_structure": "a calculated one from the Materials Project"}, "values": {"host_band_gap_eV": 1.11, "stable_charges": [1, -1], "transition_levels": [{"charges": "+1/-1", "above_valence_band_eV": 0.8, "below_conduction_band_eV": 0.31}], "formation_energy_with_fermi_level_at_valence_band_top_eV": {"+1": 1.46, "0": 2.5, "-1": 3.06}, "formation_energy_with_fermi_level_in_mid_gap_eV": 2.01, "growth_for_these_energies": {"favours_the_defect": "most", "chemical_potentials_from_elements_at_0_K_eV": {"O": -3.36, "As": -0.73}, "in_equilibrium_with": ["the phases into which the crystal would decompose, in its place", "solid GaAs from the Materials Project", "solid GaO from our own calculations"]}, "capture_of_a_carrier": {"charge_before": 0, "captures": "electron", "zero_phonon_line_eV": 0.56, "relaxation_energy_eV": 0.67, "mean_phonon_energy_meV": 9, "huang_rhys_factor": 72.0, "classical_barrier_to_nonradiative_capture_eV": 0.0, "emission_peak_if_radiative_eV": null, "emission_width_at_300_K_eV": null}}, "ground_state": {"method": "r²SCAN", "program": "our DFT code", "energy_above_hull_meV_per_atom": 24, "magnetic_order": "none"}, "notes_on_the_results": {"notes": ["Charges from +1 to −1 were calculated, in a supercell of 70 atoms whose images lie 10.7 Å apart. There, at one mean-value k-point, away from Γ, VASP relaxed 15 defect structures with PBEsol, and then, with r²SCAN, the best at each charge that the defect held. A relaxation stops, often at its first step in the second functional, once it is predicted to gain under 4 meV more in the first or 8 meV in the second, and that gain is counted. One that runs out of steps may have up to 50 meV left. The size correction (after Kumagai and Oba) uses a static permittivity of 13.3 to 13.4 by axis. Of three sites it is on the one that is lowest at a charge of +1, by 0.05 and 0.18 eV in PBEsol. Its other charges were started only there, and on another site its levels may differ. Of the four sites that As has, only three were calculated.", "Aligned by the mean electrostatic potential, HSE06's valence-band top lies 0.16 eV below r²SCAN's, and its conduction-band bottom 0.22 eV above r²SCAN's, whose gap is 0.73 eV with the supercell's settings. Unless it is said below, a deep level stays put while those edges move, so its depth changes by that edge's shift.", "The level (+1/−1) takes more than one electron at once (negative U), and there the charge 0 lies 0.25 eV higher.", "At a charge of +1, it has 2 Ga at 1.98 Å and 1 Cd at 2.27 Å, where As had 3 Ga at 2.47 Å and 1 Cd at 2.59 Å (of which 1 Ga is now 3.38 Å away), and lies 0.5 Å off the site. At a charge of −1, it has 2 Ga at 1.90 Å and 1 Cd at 2.33 Å, where As had 3 Ga at 2.47 Å and 1 Cd at 2.59 Å (of which 1 Ga is now 3.28 Å away), and lies 0.9 Å off the site, and one Cd atom has moved 1.2 Å towards the defect's site.", "These energies put the crystal 24 meV per atom above its competing phases of other formulas, which is within the functional's error, so it is taken as level with them, which narrows the chemical potentials' range or fixes them.", "At a charge of 0 the defect can capture an electron from the conduction-band bottom, which frees 0.56 eV. The atoms then move, by 12.6 amu^½ Å in mass-weighted distance, and give 0.67 eV to phonons, which is more than that, so it gives off no light. By the forces that set off that motion, the phonons' mean energy is 9 meV, and so the Huang–Rhys factor is 72. The two states' parabolas cross 0.00 eV up, which is the classical barrier to capture without light. Any error in HSE06's gap passes into these energies. This capture is at the level (0/−1), 0.55 eV above the valence-band top and 0.56 eV below the conduction-band bottom. That isn't among the levels above, since the state at a charge of 0 misses being stable by 0.25 eV where it comes nearest. In that state, with one unpaired electron and 36% of the atoms' spin on one Cd, two Ga and one O, it has 3 Ga at 2.11 to 2.15 Å and 1 Cd at 2.39 Å, where As had 3 Ga at 2.47 Å and 1 Cd at 2.59 Å. Stiff modes rule the phonons' mean energy, so the Huang–Rhys factor is a lower bound. In our tests in GaN, this method's emission peaks were 0.15 to 0.9 eV too low.", "These further numbers aren't settled. At a charge of 0 the search for a trapped electron found one that is bound by 0.01 eV, but only 13% of it lies on its leading atom. The distortion that traps the electron costs 0.38 eV, so that its light would peak at 0.72 eV.", "The remaining notes are on the crystal's structure and ground state.", "At its size, the gap in r²SCAN is typically 20 to 40% too narrow, by our tests, and can be under half the real one."], "on_the_method": {"known_error": "Twenty donors' levels were 0.15 eV from measured ones on average, but the seven deeper than 0.1 eV were 0.4 off and the worst 1.4; formation energies were 0.5 eV off for Schottky and Frenkel pairs, nearly all in halides, and a like calculation of neutral oxygen vacancies was 0.8 eV off."}}, "run_times": {"this_property": ["Our DFT code, r²SCAN single point (10 atoms, 49 k-points): 10 s on 4 vCPUs (AMD EPYC).", "Our DFT code, HSE06 single point with band energies (10 atoms, 100 k-points, bands at 1 k-point): 60 min on 16 vCPUs (AMD EPYC).", "Our DFT code, r²SCAN single point with band energies (10 atoms, 100 k-points, bands at 4 k-points): 12 s on 4 vCPUs (AMD EPYC).", "Our DFT code, r²SCAN DFPT Γ-point phonons, permittivity and Born charges with their ground state (10 atoms, 196 k-points, further k-points of its own for the field's response): 2.5 min on 16 vCPUs (AMD EPYC).", "pydefect, finite-size charge corrections, 22 runs: 2 to 4 s each on 4 vCPUs (AMD EPYC), summing to 53 s.", "Its runs, timed or not, include those on the perfect crystal, and any on an element, but not those behind its hull of competing phases."]}}